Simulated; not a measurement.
{"formula": "CuAlS2", "space_group": "P-4m2", "property": "Seebeck coefficient against doping and temperature", "of": {"carriers": "holes"}, "method": {"name": "Boltzmann equation at a constant relaxation time, on HSE06's bands with spin–orbit coupling, as our own script fitted them to its levels and r²SCAN's", "program": "The DFT code and BoltzTraP2 26.3.1", "known_error": "In our only tests with gaps over 1 eV in r²SCAN, on three oxides and TiCoSb, whose gaps reach 2.2 eV, it fell short of all 14 measured coefficients, typically by a third."}, "notes": ["BoltzTraP2 interpolated the bands from 205 k-points that symmetry leaves distinct, and misses further points near the edges by about 1 meV.", "Each mass is that of one parabolic band with as many holes and the same conductivity or Seebeck coefficient.", "The values without an axis are for grains of all orientations side by side.", "While one sign of carrier conducts, the coefficient depends on how the relaxation time changes with energy, and not on its length. The second set of values has scattering in proportion to the density of states, which in doped crystals missed measurements by more, nearly always falling short, and sometimes had the wrong sign.", "Doping only moves the Fermi level in the static crystal's bands, which is crude at 10²¹ per cm³. Phonon drag and polarons are left out, and whether the crystal can be so doped or so heated isn't calculated.", "The remaining notes are on the crystal's structure and ground state.", "r²SCAN puts Cu's and Ag's filled d levels too high, so such a compound's gap is typically 0.6 to 1.1 eV too narrow, and can close."], "caution": "Some of these results are doubtful; see the notes after them.", "values": {"net_doping_per_cm3": [1e+18, 1e+19, 1e+20, 1e+21], "seebeck_coefficient_microvolt_per_K": {"300 K": [570, 374, 189, 69], "600 K": [682, 484, 291, 139], "900 K": [759, 561, 365, 193]}, "seebeck_coefficient_with_scattering_by_density_of_states_microvolt_per_K": {"300 K": [484, 292, 128, 17], "600 K": [595, 398, 208, 54], "900 K": [662, 464, 269, 99]}, "seebeck_coefficient_by_axis_microvolt_per_K": {"a": {"300 K": [575, 378, 193, 72], "600 K": [689, 491, 299, 147], "900 K": [769, 571, 375, 202]}, "c": {"300 K": [561, 364, 180, 60], "600 K": [664, 466, 274, 118], "900 K": [731, 533, 338, 163]}}, "conductivity_over_relaxation_time_1e18_per_ohm_m_s": {"300 K": [0.027, 0.27, 2.6, 21], "600 K": [0.024, 0.24, 2.3, 20], "900 K": [0.02, 0.2, 2.0, 18]}, "conductivity_over_relaxation_time_by_axis_1e18_per_ohm_m_s": {"a": {"300 K": [0.027, 0.27, 2.7, 23], "600 K": [0.025, 0.25, 2.5, 22], "900 K": [0.022, 0.22, 2.2, 20]}, "c": {"300 K": [0.027, 0.26, 2.5, 18], "600 K": [0.021, 0.21, 2.0, 16], "900 K": [0.016, 0.16, 1.6, 13]}}, "fermi_level_below_the_valence_band_top_eV": {"300 K": [-0.1, -0.04, 0.04, 0.18], "600 K": [-0.26, -0.15, -0.02, 0.15], "900 K": [-0.47, -0.29, -0.1, 0.11]}, "conductivity_mass_in_electron_masses": {"300 K": [1.0, 1.1, 1.1, 1.3], "600 K": [1.2, 1.2, 1.2, 1.4], "900 K": [1.4, 1.4, 1.4, 1.6]}, "seebeck_mass_in_electron_masses": {"300 K": [1.8, 1.8, 1.9, 2.3], "600 K": [2.1, 2.2, 2.2, 2.7], "900 K": [2.6, 2.6, 2.6, 3.0]}, "highest_power_factor_over_relaxation_time_1e10_W_per_m_K2_s": {"300 K": 10, "600 K": 39, "900 K": 67}, "doping_at_that_power_factor_per_cm3": {"300 K": 2e+20, "600 K": 1e+21, "900 K": 1e+21}, "seebeck_coefficient_at_that_power_factor_microvolt_per_K": {"300 K": 131, "600 K": 139, "900 K": 193}, "gap_of_these_bands_eV": 2.75}, "structure": {"cell": {"a": 3.709, "c": 5.326}, "sites": [["Cu", "1a", 0, 0, 0], ["Al", "1c", 0.5, 0.5, 0.5], ["S", "2g", 0, 0.5, 0.2529]], "relaxed_in": "r²SCAN", "starting_structure": "a calculated one from the Open Quantum Materials Database"}, "ground_state": {"method": "r²SCAN", "program": "dft", "energy_above_hull_meV_per_atom": 13, "magnetic_order": "none"}, "notes_on_the_results": {"notes": ["The bands are r²SCAN's, corrected by a fit to HSE06's own levels at 63 k-points. Near the edges the fit misses a point that is left out of it by about 2 meV, on average.", "The bands have a gap of 2.75 eV, against a gap of 1.93 eV in r²SCAN with spin–orbit coupling.", "Within 0.3 eV of their top, the valence bands have maxima at Γ (one valley), at Γ (one valley, 0.03 eV lower) and at R (2 valleys, 0.27 eV lower). Valleys with a barrier of under 15 meV between them count as one.", "The highest power factor is sought among the dopings of 10¹⁷ to 10²¹ per cm³ that give the coefficient the carriers' own sign, and leave the Fermi level within 0.5 eV of the gap. At 600 and 900 K it is still rising at one of those limits.", "The remaining notes are on the crystal's structure and ground state.", "The crystal lies 13 meV per atom above another structure of this formula, a measured one (COD 9009930) in space group I-42d."]}, "run_times": {"this_property": ["r²SCAN+SOC single point with band energies, 6 runs (4 atoms, 108 k-points): from 7 s (bands at 20 k-points) to 27 s (bands at 119 k-points) on 4 vCPUs (AMD EPYC), summing to 74 s.", "Gaussian-process model of a hybrid's correction to the bands, 3 runs: 1 to 2 s each on 4 vCPUs (AMD EPYC), summing to 4 s.", "HSE06+SOC single point with band energies, 2 runs (4 atoms, 64 k-points, light settings): 19 s (bands at 20 k-points) and 26 s (bands at 28 k-points) on 16 vCPUs (AMD EPYC).", "BoltzTraP2, band interpolation and Boltzmann transport (4 atoms, 10 bands, 205 irreducible k-points): 12 s on 4 vCPUs (AMD EPYC).", "BoltzTraP2, band interpolation and search for valleys (4 atoms, 10 bands, 205 irreducible k-points): 5 s on 4 vCPUs (AMD EPYC).", "Together these used 18 vCPU-minutes."]}}